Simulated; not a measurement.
{"formula": "Li8PoO6", "space_group": "R-3", "property": "effective masses", "method": {"name": "r²SCAN without spin–orbit coupling or phonons, as the bare bands' conductivity masses, averaged over each edge's carriers at 300 K", "program": "The DFT code and BoltzTraP2 26.3.1"}, "notes": ["A carrier's mass is the harmonic mean over directions.", "The distance to the next band is the least at one k-point, among the states within 0.1 eV of the edge.", "Spin–orbit coupling on its heavy atoms can change the masses markedly.", "Coordinates of k are in the reciprocal axes of the conventional cell.", "The remaining notes are on the crystal's structure and ground state.", "Nearly all the compounds of Po from which the hull is built are copies of like elements' compounds, so a missing competing phase is likelier than usual.", "Without spin–orbit coupling, the gap in r²SCAN of a compound of Pb, Bi or Po can be far wider than the real one, as it is in PbTe and Bi₂Te₃.", "With spin–orbit coupling a gap in r²SCAN is usually too narrow, so it needn't be nearer the real one than the gap without."], "caution": "Some of these results are doubtful; see the notes after them.", "values": {"electron_mass_mₑ": 1.0, "electron_masses_by_direction_mₑ": {"in the ab plane": 1.1, "along c": 0.89}, "electron_density_of_states_mass_mₑ": 2.3, "effective_density_of_conduction_states_at_300_K_per_cm3": 8.6e+19, "conduction_bottom_at": "zone-boundary point k = (0.5, 0, 0.5)", "distance_to_the_next_conduction_band_eV": 0.49, "hole_mass_mₑ": 6.5, "hole_masses_by_direction_mₑ": {"in the ab plane": 7.5, "along c": 5.2}, "hole_density_of_states_mass_mₑ": 13, "effective_density_of_valence_states_at_300_K_per_cm3": 1.2e+21, "valence_top_at": "zone-boundary point k = (0, 0.5, 1)", "distance_to_the_next_valence_band_eV": 1.36}, "structure": {"cell": {"a": 5.584, "c": 16.013}, "sites": [["Li", "6c", 0, 0, 0.3563], ["Li", "18f", 0.018, 0.311, 0.2103], ["Po", "3a", 0, 0, 0], ["O", "18f", 0.0042, 0.3546, 0.7528]], "relaxed_in": "r²SCAN", "starting_structure": "a guess, made by putting other elements into another crystal's structure, with its cell estimated from like compounds, by learned potentials and a fit to DFT's volumes"}, "ground_state": {"method": "r²SCAN", "program": "dft", "energy_above_hull_meV_per_atom": 17, "magnetic_order": "none"}, "notes_on_the_results": {"on_the_method": {"known_error": "We have no test on bands as narrow as its holes', whose masses depend strongly on the functional, and whose real carriers often hop as small polarons."}}, "run_times": {"this_property": ["r²SCAN single point with band energies (15 atoms, 4×4×4 k-mesh, bands at 74 k-points): 19 s on 4 vCPUs (Intel Xeon).", "r²SCAN single point with band energies, 4 runs (15 atoms, 4×4×4 k-mesh): from 6 s (bands at 294 k-points) to 11 s (bands at 320 k-points) on 16 vCPUs (Intel Xeon), summing to 37 s.", "BoltzTraP2, band interpolation and Boltzmann transport (15 atoms, 3 bands, 585 irreducible k-points): 7 s on 4 vCPUs (Intel Xeon).", "Together these used 12 vCPU-minutes."]}}